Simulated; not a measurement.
{"series": "On fluorinated monoclinic ZrO₂(-111), with 18.0 F per nm², Al(CH₃)₂L hands one L to one Zr atom, and leaves with one of the surface's halogen atoms", "what_changes": "the ligand L", "about": "These values are gathered from the members' own records, and the series may have further members that aren't given here. A pair of members is compared in the methods that have both. The methods disagree on it if two put it in opposite orders, each by more than any stated margin, and it's otherwise too close to tell if one is within that margin. Signs are counted likewise. A percentage is null where the mean size is within the margin. Agreement between methods doesn't show that they're right.", "quantities": [{"quantity": "the barrier from the lowest earlier minimum on the surface to the saddle, in eV", "methods_and_checks": ["A model of a step in thermal atomic layer etching. Materials and reagents are varied systematically, so this pair needn't be a known or workable etch. A star marks what is bound to the surface. Each gas is the one written molecule, though some would condense or form dimers, as those of Al and Ga do strongly. Plane-wave PAW DFT on slabs in the DFT code, with no zero-point terms. A learned potential proposed the structures, r²SCAN+rVV10 converged them, and any other method is a single point on those. This sort missed our check against the temperatures at which chlorosilanes begin to exchange Cl for F on fluoride powders, which tests only an order. Over 14 cases, the path's highest point over the free reagent in r²SCAN+rVV10 put 16 of 22 like pairs (73%) in the measured order, where the mark was 75% and chance gives 50%. No other reagent or sort of surface was tested. Si(CH₃)₄, which doesn't react, lay above SiCl₄ on 5 of the 5 fluorides that have both values, where the mark was 5 of 6. No single step's measured barrier was found. RPBE has no dispersion term, so can put a state that dispersion binds, as it does a large adsorbed molecule, far too high. The methods' agreement is therefore also counted without it. A search with twice the effort and another seed led DFT to a highest saddle or a product over 0.1 eV lower in 8 of 28 repeated cases (by up to 1.19 eV), and to another sort of outcome in 3. On bare oxides alone, it found a lower one in 4 of 7. "], "members": [{"member": "Cl", "note": "F* + AlCl(CH₃)₂ → Cl* + AlF(CH₃)₂. Al goes to a terminal F of the same Zr atom. The Al–F bond is already made at the path's start, and its forming may have a barrier. In r²SCAN+rVV10 this path's own products lie 1.7 eV above the saddle. It's on the prepared surface, which can rebuild to a lower form. Its own record lists a doubt. It counts from the gas bound at another site.", "r²SCAN+rVV10": 0.79, "HSE06-D3(BJ)": 0.87, "rev-vdW-DF2": 0.72, "RPBE": 0.73, "ωB97M-V": 0.75}, {"member": "H", "note": "F* + AlH(CH₃)₂ → H* + AlF(CH₃)₂. Al goes to a terminal F that isn't bonded to that Zr atom. The Al–F bond is already made at the path's start, and its forming may have a barrier. The path starts after a move of one of the surface's F, whose barrier is unknown. In r²SCAN+rVV10 this path's own products lie 1.6 eV above the saddle. No path was converged up to one of its minima, so a higher saddle may lie there. In r²SCAN+rVV10 another proposed path, which the kept run didn't follow, has a saddle 0.3 eV lower. It's on the prepared surface, which can rebuild to a lower form. Its own record lists a doubt. Its saddle is very loose, or another motion's.", "r²SCAN+rVV10": 0.82, "HSE06-D3(BJ)": 0.73, "rev-vdW-DF2": 0.67, "RPBE": 0.45, "ωB97M-V": 0.81}], "agreement": {"margin": 0.03, "all methods but RPBE": {"on_each_member's_sign": {"agree": 2, "disagree": 0}, "on_each_pair's_order": {"agree": 0, "disagree": 1}}, "all methods": {"on_each_member's_sign": {"agree": 2, "disagree": 0}, "on_each_pair's_order": {"agree": 0, "disagree": 1}}, "HSE06-D3(BJ) against r²SCAN+rVV10": {"on_each_member's_sign": {"agree": 2, "disagree": 0}, "on_each_pair's_order": {"agree": 0, "disagree": 0, "too_close_to_tell": 1}, "mean_difference": -0.005, "mean_absolute_difference_as_percent_of_the_mean_size": 10.6, "mean_absolute_difference_in_changes_between_members_as_percent_of_their_mean_size": null}, "rev-vdW-DF2 against r²SCAN+rVV10": {"on_each_member's_sign": {"agree": 2, "disagree": 0}, "on_each_pair's_order": {"agree": 0, "disagree": 0, "too_close_to_tell": 1}, "mean_difference": -0.11, "mean_absolute_difference_as_percent_of_the_mean_size": 13.7, "mean_absolute_difference_in_changes_between_members_as_percent_of_their_mean_size": null}, "ωB97M-V against r²SCAN+rVV10": {"on_each_member's_sign": {"agree": 2, "disagree": 0}, "on_each_pair's_order": {"agree": 0, "disagree": 0, "too_close_to_tell": 1}, "mean_difference": -0.025, "mean_absolute_difference_as_percent_of_the_mean_size": 3.1, "mean_absolute_difference_in_changes_between_members_as_percent_of_their_mean_size": null}, "RPBE against r²SCAN+rVV10": {"on_each_member's_sign": {"agree": 2, "disagree": 0}, "on_each_pair's_order": {"agree": 0, "disagree": 0, "too_close_to_tell": 1}, "mean_difference": -0.215, "mean_absolute_difference_as_percent_of_the_mean_size": 26.7, "mean_absolute_difference_in_changes_between_members_as_percent_of_their_mean_size": null}}}, {"quantity": "the saddle's energy from the gas, in eV", "methods_and_checks": ["A model of a step in thermal atomic layer etching. Materials and reagents are varied systematically, so this pair needn't be a known or workable etch. A star marks what is bound to the surface. Each gas is the one written molecule, though some would condense or form dimers, as those of Al and Ga do strongly. Plane-wave PAW DFT on slabs in the DFT code, with no zero-point terms. A learned potential proposed the structures, r²SCAN+rVV10 converged them, and any other method is a single point on those. This sort missed our check against the temperatures at which chlorosilanes begin to exchange Cl for F on fluoride powders, which tests only an order. Over 14 cases, the path's highest point over the free reagent in r²SCAN+rVV10 put 16 of 22 like pairs (73%) in the measured order, where the mark was 75% and chance gives 50%. No other reagent or sort of surface was tested. Si(CH₃)₄, which doesn't react, lay above SiCl₄ on 5 of the 5 fluorides that have both values, where the mark was 5 of 6. No single step's measured barrier was found. RPBE has no dispersion term, so can put a state that dispersion binds, as it does a large adsorbed molecule, far too high. The methods' agreement is therefore also counted without it. A search with twice the effort and another seed led DFT to a highest saddle or a product over 0.1 eV lower in 8 of 28 repeated cases (by up to 1.19 eV), and to another sort of outcome in 3. On bare oxides alone, it found a lower one in 4 of 7. "], "members": [{"member": "Cl", "note": "F* + AlCl(CH₃)₂ → Cl* + AlF(CH₃)₂. Al goes to a terminal F of the same Zr atom. The Al–F bond is already made at the path's start, and its forming may have a barrier. In r²SCAN+rVV10 this path's own products lie 1.7 eV above the saddle. It's on the prepared surface, which can rebuild to a lower form. Its own record lists a doubt.", "r²SCAN+rVV10": -0.67, "HSE06-D3(BJ)": -0.74, "rev-vdW-DF2": -0.48, "RPBE": 0.69, "ωB97M-V": -0.74}, {"member": "H", "note": "F* + AlH(CH₃)₂ → H* + AlF(CH₃)₂. Al goes to a terminal F that isn't bonded to that Zr atom. The Al–F bond is already made at the path's start, and its forming may have a barrier. The path starts after a move of one of the surface's F, whose barrier is unknown. In r²SCAN+rVV10 this path's own products lie 1.6 eV above the saddle. No path was converged up to one of its minima, so a higher saddle may lie there. In r²SCAN+rVV10 another proposed path, which the kept run didn't follow, has a saddle 0.3 eV lower. It's on the prepared surface, which can rebuild to a lower form. Its own record lists a doubt. Its saddle is very loose, or another motion's.", "r²SCAN+rVV10": -0.9, "HSE06-D3(BJ)": -1.14, "rev-vdW-DF2": -0.82, "RPBE": -0.12, "ωB97M-V": -0.89}], "agreement": {"margin": 0.03, "all methods but RPBE": {"on_each_member's_sign": {"agree": 2, "disagree": 0}, "on_each_pair's_order": {"agree": 1, "disagree": 0}}, "all methods": {"on_each_member's_sign": {"agree": 1, "disagree": 1}, "on_each_pair's_order": {"agree": 1, "disagree": 0}}, "HSE06-D3(BJ) against r²SCAN+rVV10": {"on_each_member's_sign": {"agree": 2, "disagree": 0}, "on_each_pair's_order": {"agree": 1, "disagree": 0}, "mean_difference": -0.155, "mean_absolute_difference_as_percent_of_the_mean_size": 19.7, "mean_absolute_difference_in_changes_between_members_as_percent_of_their_mean_size": 73.9}, "rev-vdW-DF2 against r²SCAN+rVV10": {"on_each_member's_sign": {"agree": 2, "disagree": 0}, "on_each_pair's_order": {"agree": 1, "disagree": 0}, "mean_difference": 0.135, "mean_absolute_difference_as_percent_of_the_mean_size": 17.2, "mean_absolute_difference_in_changes_between_members_as_percent_of_their_mean_size": 47.8}, "ωB97M-V against r²SCAN+rVV10": {"on_each_member's_sign": {"agree": 2, "disagree": 0}, "on_each_pair's_order": {"agree": 1, "disagree": 0}, "mean_difference": -0.03, "mean_absolute_difference_as_percent_of_the_mean_size": 5.1, "mean_absolute_difference_in_changes_between_members_as_percent_of_their_mean_size": 34.8}, "RPBE against r²SCAN+rVV10": {"on_each_member's_sign": {"agree": 1, "disagree": 1}, "on_each_pair's_order": {"agree": 1, "disagree": 0}, "mean_difference": 1.07, "mean_absolute_difference_as_percent_of_the_mean_size": 136.3, "mean_absolute_difference_in_changes_between_members_as_percent_of_their_mean_size": 252.2}}}, {"quantity": "the adsorption energy, in eV", "methods_and_checks": ["A model of a step in thermal atomic layer etching. Materials and reagents are varied systematically, so this pair needn't be a known or workable etch. A star marks what is bound to the surface. Each gas is the one written molecule, though some would condense or form dimers, as those of Al and Ga do strongly. Plane-wave PAW DFT on slabs in the DFT code, with no zero-point terms. A learned potential proposed the structures, r²SCAN+rVV10 converged them, and any other method is a single point on those. This sort missed our check against the temperatures at which chlorosilanes begin to exchange Cl for F on fluoride powders, which tests only an order. Over 14 cases, the path's highest point over the free reagent in r²SCAN+rVV10 put 16 of 22 like pairs (73%) in the measured order, where the mark was 75% and chance gives 50%. No other reagent or sort of surface was tested. Si(CH₃)₄, which doesn't react, lay above SiCl₄ on 5 of the 5 fluorides that have both values, where the mark was 5 of 6. No single step's measured barrier was found. RPBE has no dispersion term, so can put a state that dispersion binds, as it does a large adsorbed molecule, far too high. The methods' agreement is therefore also counted without it. A search with twice the effort and another seed led DFT to a highest saddle or a product over 0.1 eV lower in 8 of 28 repeated cases (by up to 1.19 eV), and to another sort of outcome in 3. On bare oxides alone, it found a lower one in 4 of 7. "], "members": [{"member": "Cl", "note": "F* + AlCl(CH₃)₂ → Cl* + AlF(CH₃)₂. The gas is bound as an adduct, by its Al to the surface's F. It's on the prepared surface, which can rebuild to a lower form. Its own record lists a doubt.", "r²SCAN+rVV10": -1.45, "HSE06-D3(BJ)": -1.6, "rev-vdW-DF2": -1.19, "RPBE": -0.04, "ωB97M-V": -1.49}, {"member": "H", "note": "F* + AlH(CH₃)₂ → H* + AlF(CH₃)₂. The gas is bound as an adduct, by its Al to the surface's F. It's on the prepared surface, which can rebuild to a lower form. Its own record lists a doubt.", "r²SCAN+rVV10": -1.73, "HSE06-D3(BJ)": -1.87, "rev-vdW-DF2": -1.48, "RPBE": -0.57, "ωB97M-V": -1.7}], "agreement": {"margin": 0.03, "all methods but RPBE": {"on_each_member's_sign": {"agree": 2, "disagree": 0}, "on_each_pair's_order": {"agree": 1, "disagree": 0}}, "all methods": {"on_each_member's_sign": {"agree": 2, "disagree": 0}, "on_each_pair's_order": {"agree": 1, "disagree": 0}}, "HSE06-D3(BJ) against r²SCAN+rVV10": {"on_each_member's_sign": {"agree": 2, "disagree": 0}, "on_each_pair's_order": {"agree": 1, "disagree": 0}, "mean_difference": -0.145, "mean_absolute_difference_as_percent_of_the_mean_size": 9.1, "mean_absolute_difference_in_changes_between_members_as_percent_of_their_mean_size": 3.6}, "rev-vdW-DF2 against r²SCAN+rVV10": {"on_each_member's_sign": {"agree": 2, "disagree": 0}, "on_each_pair's_order": {"agree": 1, "disagree": 0}, "mean_difference": 0.255, "mean_absolute_difference_as_percent_of_the_mean_size": 16.0, "mean_absolute_difference_in_changes_between_members_as_percent_of_their_mean_size": 3.6}, "ωB97M-V against r²SCAN+rVV10": {"on_each_member's_sign": {"agree": 2, "disagree": 0}, "on_each_pair's_order": {"agree": 1, "disagree": 0}, "mean_difference": -0.005, "mean_absolute_difference_as_percent_of_the_mean_size": 2.2, "mean_absolute_difference_in_changes_between_members_as_percent_of_their_mean_size": 25.0}, "RPBE against r²SCAN+rVV10": {"on_each_member's_sign": {"agree": 2, "disagree": 0}, "on_each_pair's_order": {"agree": 1, "disagree": 0}, "mean_difference": 1.29, "mean_absolute_difference_as_percent_of_the_mean_size": 80.8, "mean_absolute_difference_in_changes_between_members_as_percent_of_their_mean_size": 89.3}}}, {"quantity": "the reaction energy, in eV", "methods_and_checks": ["A model of a step in thermal atomic layer etching. Materials and reagents are varied systematically, so this pair needn't be a known or workable etch. A star marks what is bound to the surface. Each gas is the one written molecule, though some would condense or form dimers, as those of Al and Ga do strongly. Plane-wave PAW DFT on slabs in the DFT code, with no zero-point terms. A learned potential proposed the structures, r²SCAN+rVV10 converged them, and any other method is a single point on those. This sort missed our check against the temperatures at which chlorosilanes begin to exchange Cl for F on fluoride powders, which tests only an order. Over 14 cases, the path's highest point over the free reagent in r²SCAN+rVV10 put 16 of 22 like pairs (73%) in the measured order, where the mark was 75% and chance gives 50%. No other reagent or sort of surface was tested. Si(CH₃)₄, which doesn't react, lay above SiCl₄ on 5 of the 5 fluorides that have both values, where the mark was 5 of 6. No single step's measured barrier was found. RPBE has no dispersion term, so can put a state that dispersion binds, as it does a large adsorbed molecule, far too high. The methods' agreement is therefore also counted without it. A search with twice the effort and another seed led DFT to a highest saddle or a product over 0.1 eV lower in 8 of 28 repeated cases (by up to 1.19 eV), and to another sort of outcome in 3. On bare oxides alone, it found a lower one in 4 of 7. "], "members": [{"member": "Cl", "note": "F* + AlCl(CH₃)₂ → Cl* + AlF(CH₃)₂. It's on the prepared surface, which can rebuild to a lower form. The surface after is in the lowest form that was found with the ligand on that atom, and not the path's own. Its own record lists a doubt.", "r²SCAN+rVV10": 0.19, "rev-vdW-DF2": 0.16, "RPBE": 0.34, "HSE06-D3(BJ)": 0.13, "ωB97M-V": 0.18}, {"member": "H", "note": "F* + AlH(CH₃)₂ → H* + AlF(CH₃)₂. It's on the prepared surface, which can rebuild to a lower form. The surface after is in the lowest form that was found with the ligand on that atom, and not the path's own. Its own record lists a doubt.", "r²SCAN+rVV10": -0.02, "rev-vdW-DF2": -0.2, "RPBE": -0.51, "HSE06-D3(BJ)": -0.24, "ωB97M-V": -0.01}], "agreement": {"margin": 0.03, "all methods but RPBE": {"on_each_member's_sign": {"agree": 1, "disagree": 0, "too_close_to_tell": 1}, "on_each_pair's_order": {"agree": 1, "disagree": 0}}, "all methods": {"on_each_member's_sign": {"agree": 1, "disagree": 0, "too_close_to_tell": 1}, "on_each_pair's_order": {"agree": 1, "disagree": 0}}, "rev-vdW-DF2 against r²SCAN+rVV10": {"on_each_member's_sign": {"agree": 1, "disagree": 0, "too_close_to_tell": 1}, "on_each_pair's_order": {"agree": 1, "disagree": 0}, "mean_difference": -0.105, "mean_absolute_difference_as_percent_of_the_mean_size": 100.0, "mean_absolute_difference_in_changes_between_members_as_percent_of_their_mean_size": 71.4}, "HSE06-D3(BJ) against r²SCAN+rVV10": {"on_each_member's_sign": {"agree": 1, "disagree": 0, "too_close_to_tell": 1}, "on_each_pair's_order": {"agree": 1, "disagree": 0}, "mean_difference": -0.14, "mean_absolute_difference_as_percent_of_the_mean_size": 133.3, "mean_absolute_difference_in_changes_between_members_as_percent_of_their_mean_size": 76.2}, "ωB97M-V against r²SCAN+rVV10": {"on_each_member's_sign": {"agree": 1, "disagree": 0, "too_close_to_tell": 1}, "on_each_pair's_order": {"agree": 1, "disagree": 0}, "mean_difference": 0.0, "mean_absolute_difference_as_percent_of_the_mean_size": 9.5, "mean_absolute_difference_in_changes_between_members_as_percent_of_their_mean_size": 9.5}, "RPBE against r²SCAN+rVV10": {"on_each_member's_sign": {"agree": 1, "disagree": 0, "too_close_to_tell": 1}, "on_each_pair's_order": {"agree": 1, "disagree": 0}, "mean_difference": -0.17, "mean_absolute_difference_as_percent_of_the_mean_size": 304.8, "mean_absolute_difference_in_changes_between_members_as_percent_of_their_mean_size": 304.8}}}]}